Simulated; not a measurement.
{"material": "amorphous SiO₂/largely crystalline HfO₂ with an oxide layer of 50% Ge and 50% Sr", "family": "dipole layers between amorphous silica and largely crystalline hafnia", "design": {"dopant": "Ge", "codopant": "Sr", "share": 50}, "added_cations_1e14_per_cm2": {"Ge": 3.63, "Sr": 3.63}, "method": "Learned potentials made this structure. NEP89 quenched the two films, and PET-MAD relaxed them, and then, with every mass set to 25 u, melted the middle of the stack at 5000 K, held it at 3200 K for 4.5 ps, cooled it to 1400 K in 9 ps and then to 100 K, and relaxed it. r²SCAN at 500 eV (PAW, Γ point, dipole correction) then relaxed it for up to 12 steps, towards 0.12 eV/Å. Atoms tagged 0 stayed where the potentials put them, and those tagged 2 moved as one body. The undoped stacks' and crystalline oxides' values were calculated beforehand in the DFT code, with the same PAW files. A threshold shift is the vacuum step of a blank, which is the same stack with a layer of HfO₂, less this stack's.", "check_against_measurements": "This method missed its check: for six elements, differences between mean shifts were 0.32 V off, where 0.25 was allowed and predicting no change gives 0.44. That supports a large change's direction, and not its size. The other quantities are unchecked. No measured shift was compared for Ge. Measured with Sr alone, in other stacks: the most negative of five caps of unknown dose (Kirsch et al., Applied Physics Letters, 2008), whose shifts were 0.25 to 0.6 V in size (Sivasubramani et al., VLSI Symposium 2007).", "limits": "There is no silicon channel, gate metal or fixed charge, and the layer was put at the interface by hand. The potentials have no explicit long-range electrostatics. PET-MAD's energies favour large dipoles more than r²SCAN's do, so it probably exaggerates differences between layers. The slab's free faces can set its gap. The melt's height is fixed by an assumed volume for each oxide, which the added thickness mostly repeats.", "note": "This is one small glass. Its step scatters from glass to glass by 0.6 to 1.2 V, depending on the layer, so only the mean of many is a prediction. A state's shares are as the DFT code divides it among the atoms, and another division would give other shares.", "zero_of_the_shifts": "The blank only adds HfO₂ to HfO₂, which should shift nothing, yet its vacuum step lies 0.26 ± 0.05 V from that of the stack with no layer, for an unknown cause. So the zero of these shifts is unsure by about that much, and those from the blank were mostly more negative than the measured ones.", "threshold_shift_of_all_cells_V": {"mean": -0.64, "standard_error": 0.074, "cells": 128, "mean_from_the_stack_with_no_layer": -0.375}, "r2SCAN": {"vacuum_step_hafnia_less_silica_eV": -1.013, "slab_gap_eV": 4.504, "highest_filled_state_shares": {"Si": 0.0, "O": 0.94, "Hf": 0.03, "Sr": 0.03, "Ge": 0.0}, "lowest_empty_state_shares": {"Si": 0.05, "O": 0.55, "Hf": 0.29, "Sr": 0.03, "Ge": 0.08}, "threshold_shift_V": -0.392, "largest_force_left_eV_per_angstrom": 0.043, "dopants": {"Ge": {"effective_coordination_number": 3.94, "oxygen_bond_angstrom": 1.748, "share_of_its_oxygens_on_Si": 0.53, "share_of_its_oxygens_on_Hf": 0.47}, "Sr": {"effective_coordination_number": 4.89, "oxygen_bond_angstrom": 2.523, "share_of_its_oxygens_on_Si": 0.47, "share_of_its_oxygens_on_Hf": 0.65}}, "Si_O_Si_bridges": 42, "oxygens_on_one_Si": 13, "O_O_bonds": 0}, "structure_from_the_learned_potentials": {"cell_angstrom": [10.5, 10.5, 29.0], "elements": "Si O Si O O Si Si O Si O O O O Si O Si O O O O Si O Si O O Si Si Si O O O O Si O O Si O O O Si O O O Si O Si O O O O O O O Si Si O O O O O O O Si Si Si O Si O O Si O O O Hf O O O Hf Hf O Hf O O O O O O O O O O Hf O O O Hf O O O Hf O O O O O Hf O O O Hf O Hf O Hf Hf O Hf O O O O O Hf Hf O Hf Hf O O O Hf O Hf Hf O O Hf O O O Hf O Hf Hf O O Sr O Sr O Sr O O O Sr O O O Ge Ge O Ge O Ge", "tags": "00001100011011111111101000011110101011010100110101001100111000000000110012211121221212212221111111212211222122122122121112221111221221122122211111111111111111111111", "positions_angstrom": [[4.75, 7.036, 8.602], [2.42, 5.132, 5.856], [0.911, 1.338, 6.121], [9.968, 1.146, 5.352], [8.228, 6.212, 10.417], [7.275, 5.592, 9.271], [4.015, 5.354, 6.234], [6.361, 6.863, 8.812], [9.177, 10.267, 5.785], [10.024, 7.201, 9.163], [5.166, 1.382, 11.759], [8.077, 5.046, 7.955], [3.341, 3.824, 13.101], [3.87, 1.04, 10.835], [6.658, 4.429, 10.267], [10.343, 9.86, 10.715], [2.477, 4.396, 10.554], [9.002, 8.878, 10.775], [4.381, 1.065, 9.296], [1.048, 9.077, 9.808], [1.591, 4.856, 9.269], [4.184, 5.686, 7.843], [5.055, 9.76, 16.089], [8.884, 2.545, 8.067], [4.571, 6.675, 5.446], [6.017, 2.934, 6.209], [1.333, 4.062, 6.45], [6.761, 1.244, 11.422], [0.295, 10.198, 12.18], [8.576, 4.64, 12.436], [3.415, 10.011, 11.205], [9.097, 10.41, 7.425], [2.284, 3.537, 11.916], [2.568, 8.235, 5.465], [2.626, 1.972, 11.419], [8.727, 3.839, 7.094], [7.475, 0.088, 12.306], [6.939, 1.109, 9.799], [7.56, 3.459, 6.004], [10.104, 5.033, 12.795], [10.188, 4.301, 6.457], [7.466, 2.562, 11.935], [1.618, 2.688, 5.615], [0.97, 7.788, 8.818], [1.896, 6.445, 8.966], [9.819, 6.142, 10.313], [4.386, 8.223, 7.542], [0.789, 3.884, 12.576], [6.209, 0.022, 7.461], [9.867, 0.682, 9.837], [0.701, 8.116, 7.283], [10.209, 9.089, 5.265], [0.016, 4.76, 9.736], [4.694, 4.36, 13.88], [6.171, 10.5, 5.831], [0.667, 1.459, 7.721], [10.061, 5.527, 14.364], [5.872, 4.5, 12.757], [4.038, 7.373, 10.015], [5.818, 1.536, 5.37], [7.659, 10.104, 5.255], [1.819, 3.884, 7.972], [4.148, 8.184, 5.919], [5.887, 1.155, 8.571], [1.2, 8.951, 5.979], [4.926, 4.071, 5.817], [9.696, 1.158, 8.311], [5.078, 9.391, 5.33], [10.458, 6.29, 11.808], [7.141, 4.126, 11.833], [1.77, 10.483, 5.991], [5.759, 2.565, 7.78], [4.445, 7.782, 19.443], [4.39, 2.499, 23.32], [0.39, 9.503, 21.732], [9.889, 8.098, 18.853], [4.12, 0.537, 15.4], [5.37, 2.677, 19.61], [7.056, 7.749, 22.218], [4.11, 8.469, 15.525], [4.393, 5.998, 23.319], [3.247, 0.75, 23.742], [9.187, 2.821, 18.604], [5.689, 7.748, 23.69], [7.295, 7.969, 13.033], [0.392, 6.001, 21.732], [5.641, 9.502, 21.734], [1.212, 5.85, 17.619], [0.437, 4.249, 23.687], [8.166, 2.499, 21.929], [8.169, 6.0, 21.927], [0.485, 0.511, 16.464], [4.348, 0.793, 19.866], [4.523, 9.86, 17.711], [1.147, 4.189, 20.001], [0.541, 6.078, 19.41], [6.844, 4.232, 20.113], [4.329, 4.368, 19.545], [8.497, 4.249, 23.74], [5.372, 6.064, 19.667], [5.638, 2.5, 21.733], [3.248, 7.75, 23.741], [1.642, 9.813, 17.905], [1.584, 7.731, 20.114], [0.387, 2.498, 21.729], [9.642, 2.498, 23.317], [3.246, 4.25, 23.745], [1.687, 0.764, 20.105], [5.688, 4.248, 23.689], [9.645, 9.498, 23.32], [6.871, 0.833, 19.997], [9.641, 5.998, 23.317], [0.44, 0.75, 23.689], [7.893, 4.342, 18.274], [1.805, 4.25, 22.216], [2.918, 9.5, 21.93], [3.038, 0.754, 18.407], [5.641, 5.999, 21.732], [6.925, 7.726, 20.098], [6.669, 2.701, 18.023], [6.632, 6.031, 18.029], [8.499, 0.751, 23.744], [4.392, 9.5, 23.319], [7.055, 0.749, 22.219], [1.123, 1.736, 15.146], [0.53, 9.472, 19.636], [5.597, 9.449, 19.559], [4.132, 2.298, 17.624], [2.916, 2.5, 21.931], [2.919, 5.998, 21.93], [0.336, 2.353, 19.588], [5.688, 0.751, 23.691], [1.805, 0.749, 22.215], [5.576, 7.444, 14.328], [9.029, 0.64, 16.476], [8.167, 9.5, 21.936], [1.807, 7.749, 22.216], [0.684, 9.45, 15.308], [8.498, 7.747, 23.744], [0.439, 7.751, 23.688], [7.054, 4.249, 22.216], [6.985, 6.028, 14.796], [8.078, 7.573, 18.272], [7.89, 0.952, 18.13], [9.074, 5.766, 19.069], [4.437, 8.037, 12.771], [0.78, 3.92, 16.14], [4.356, 5.777, 14.541], [2.062, 7.793, 16.508], [8.819, 7.378, 16.339], [2.116, 0.054, 13.578], [8.768, 4.495, 16.432], [6.393, 9.01, 15.448], [6.085, 9.046, 10.582], [8.648, 9.527, 14.594], [5.126, 3.242, 15.008], [9.702, 0.454, 19.212], [1.378, 2.011, 17.878], [8.563, 5.902, 15.411], [4.49, 8.591, 11.169], [7.226, 9.437, 18.226], [7.502, 8.93, 11.622], [6.292, 0.764, 16.484], [5.025, 1.933, 16.132]]}, "structure_after_r2SCAN": {"cell_angstrom": [10.5, 10.5, 29.0], "elements": "Si O Si O O Si Si O Si O O O O Si O Si O O O O Si O Si O O Si Si Si O O O O Si O O Si O O O Si O O O Si O Si O O O O O O O Si Si O O O O O O O Si Si Si O Si O O Si O O O Hf O O O Hf Hf O Hf O O O O O O O O O O Hf O O O Hf O O O Hf O O O O O Hf O O O Hf O Hf O Hf Hf O Hf O O O O O Hf Hf O Hf Hf O O O Hf O Hf Hf O O Hf O O O Hf O Hf Hf O O Sr O Sr O Sr O O O Sr O O O Ge Ge O Ge O Ge", "tags": "00001100011011111111101000011110101011010100110101001100111000000000110012211121221212212221111111212211222122122122121112221111221221122122211111111111111111111111", "positions_angstrom": [[4.75, 7.036, 8.602], [2.42, 5.132, 5.856], [0.911, 1.338, 6.121], [9.968, 1.146, 5.352], [8.244, 6.213, 10.406], [7.286, 5.591, 9.26], [4.015, 5.354, 6.234], [6.361, 6.863, 8.812], [9.177, 10.267, 5.785], [10.025, 7.172, 9.111], [5.195, 1.291, 11.747], [8.077, 5.046, 7.955], [3.529, 3.822, 12.985], [3.913, 0.973, 10.802], [6.759, 4.358, 10.21], [10.363, 9.859, 10.693], [2.577, 4.375, 10.478], [9.031, 8.891, 10.646], [4.39, 1.026, 9.264], [1.063, 9.074, 9.797], [1.621, 4.859, 9.258], [4.184, 5.686, 7.843], [5.553, 9.663, 15.925], [8.884, 2.545, 8.067], [4.571, 6.675, 5.446], [6.017, 2.934, 6.209], [1.333, 4.062, 6.45], [6.792, 1.204, 11.414], [0.295, 10.108, 12.194], [8.768, 4.527, 12.301], [3.455, 9.946, 11.159], [9.097, 10.41, 7.425], [2.438, 3.509, 11.84], [2.568, 8.235, 5.465], [2.696, 1.929, 11.375], [8.727, 3.839, 7.094], [7.52, 0.02, 12.237], [6.954, 1.123, 9.786], [7.56, 3.459, 6.004], [10.275, 4.984, 12.669], [10.188, 4.301, 6.457], [7.455, 2.525, 11.976], [1.618, 2.688, 5.615], [0.97, 7.788, 8.818], [1.906, 6.452, 8.972], [9.835, 6.116, 10.264], [4.386, 8.223, 7.542], [0.955, 3.842, 12.487], [6.209, 0.022, 7.461], [9.911, 0.707, 9.844], [0.701, 8.116, 7.283], [10.209, 9.089, 5.265], [0.043, 4.732, 9.711], [4.886, 4.336, 13.784], [6.171, 10.5, 5.831], [0.667, 1.459, 7.721], [10.321, 5.488, 14.209], [6.039, 4.638, 12.664], [4.05, 7.33, 10.024], [5.818, 1.536, 5.37], [7.659, 10.104, 5.255], [1.819, 3.884, 7.972], [4.148, 8.184, 5.919], [5.887, 1.155, 8.571], [1.2, 8.951, 5.979], [4.926, 4.071, 5.817], [9.696, 1.158, 8.311], [5.078, 9.391, 5.33], [10.554, 6.289, 11.718], [7.272, 4.101, 11.772], [1.77, 10.483, 5.991], [5.759, 2.565, 7.78], [5.051, 7.655, 19.285], [5.001, 2.357, 23.117], [1.0, 9.361, 21.529], [10.503, 7.938, 18.628], [4.507, 0.398, 15.294], [5.94, 2.535, 19.425], [7.667, 7.607, 22.014], [4.586, 8.336, 15.518], [5.003, 5.856, 23.116], [3.858, 0.608, 23.539], [9.801, 2.692, 18.397], [6.3, 7.606, 23.487], [7.442, 7.808, 12.814], [1.003, 5.859, 21.529], [6.251, 9.36, 21.53], [1.715, 5.663, 17.406], [1.048, 4.107, 23.484], [8.777, 2.357, 21.726], [8.779, 5.858, 21.724], [0.921, 0.353, 16.393], [4.921, 0.674, 19.689], [5.148, 9.777, 17.568], [1.757, 4.048, 19.799], [1.122, 5.934, 19.216], [7.419, 4.093, 19.93], [4.912, 4.231, 19.37], [9.107, 4.108, 23.537], [5.95, 5.925, 19.474], [6.248, 2.358, 21.53], [3.859, 7.608, 23.538], [2.259, 9.643, 17.694], [2.185, 7.582, 19.902], [0.998, 2.356, 21.526], [10.252, 2.356, 23.113], [3.856, 4.108, 23.542], [2.266, 0.616, 19.897], [6.298, 4.106, 23.486], [10.255, 9.356, 23.117], [7.483, 0.672, 19.805], [10.252, 5.856, 23.114], [1.051, 0.608, 23.486], [8.463, 4.187, 18.135], [2.416, 4.108, 22.013], [3.529, 9.358, 21.727], [3.622, 0.617, 18.203], [6.251, 5.857, 21.529], [7.529, 7.599, 19.907], [7.254, 2.539, 17.858], [7.222, 5.888, 17.857], [9.109, 0.609, 23.541], [5.003, 9.358, 23.116], [7.666, 0.608, 22.015], [1.499, 1.578, 15.034], [1.156, 9.306, 19.416], [6.189, 9.322, 19.371], [4.698, 2.191, 17.454], [3.526, 2.358, 21.728], [3.53, 5.856, 21.727], [0.954, 2.234, 19.374], [6.299, 0.609, 23.488], [2.415, 0.607, 22.012], [5.887, 7.329, 14.221], [9.478, 0.517, 16.205], [8.778, 9.358, 21.733], [2.418, 7.607, 22.012], [1.083, 9.318, 15.188], [9.109, 7.605, 23.54], [1.05, 7.609, 23.485], [7.665, 4.107, 22.012], [7.293, 5.926, 14.712], [8.658, 7.434, 18.124], [8.444, 0.803, 17.898], [9.655, 5.617, 18.907], [4.563, 8.015, 12.785], [1.184, 3.785, 15.921], [4.548, 5.705, 14.535], [2.466, 7.586, 16.21], [9.26, 7.269, 16.161], [2.327, -0.038, 13.452], [9.181, 4.36, 16.239], [6.831, 8.921, 15.183], [6.093, 9.043, 10.504], [9.115, 9.421, 14.335], [5.393, 3.129, 14.769], [10.356, 0.281, 18.784], [1.98, 1.885, 17.678], [8.881, 5.798, 15.298], [4.548, 8.535, 11.173], [7.799, 9.301, 18.007], [7.538, 8.89, 11.497], [6.771, 0.69, 16.181], [5.459, 1.819, 15.901]]}, "run_times": ["melt and quench of 2 cells with the learned potential PET-MAD, 64 runs (164 atoms): 3,518 to 6,139 s each on 4 vCPUs (AMD EPYC).", "r²SCAN relaxation, 128 runs (164 atoms): 112 to 991 s each on 16 vCPUs (AMD EPYC, Intel Xeon).", "HSE06 single point, 4 runs (164 atoms): 433 to 729 s each on 16 vCPUs (AMD EPYC, Intel Xeon)."]}